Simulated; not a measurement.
{"formula": "Co2N", "space_group": "Cmmm", "property": "altermagnetism and spin splitting", "method": {"name": "r²SCAN", "program": "dft", "known_error": "Its classing of a given order agreed with a second analysis for all 137 antiferromagnets in our tests, so it is as sure as the calculated order and structure."}, "notes": ["The remaining notes are on the crystal's structure and ground state.", "A real form can lie above another if it is made at high pressure or temperature. DFT can also misrank two forms, as r²SCAN puts rutile above anatase, and hcp Co above bcc.", "r²SCAN can give a metal moments that are too large, or that the real one lacks, and can choose the wrong order.", "r²SCAN puts the magnetic metals Cr, Fe and Co too low in energy beside many of their compounds, so this crystal's energy above the hull may be too high."], "caution": "The crystal's structure or ground state is in some doubt; see the notes after the results.", "structure": {"cell": {"a": 6.13, "b": 6.546, "c": 2.795}, "sites": [["Co", "4g", 0.2942, 0, 0], ["Co", "4j", 0, 0.2135, 0.5], ["N", "2a", 0, 0, 0], ["N", "2c", 0.5, 0, 0.5]], "relaxed_in": "r²SCAN", "starting_structure": "a calculated one from the Open Quantum Materials Database"}, "values": {"is_altermagnet": false, "largest_spin_moment_within_a_sphere_μB": 1.63, "best_other_order_less_best_altermagnet_meV_per_magnetic_atom": -111}, "ground_state": {"method": "r²SCAN", "program": "dft", "energy_above_hull_meV_per_atom": 204, "magnetic_order": "antiferromagnetic"}, "notes_on_the_results": {"notes": ["In the calculated order, spins are opposed in 1/3 of the Co2–Co2 pairs at 2.80 Å and in all at 3.10 Å. An element's sites are numbered as they come in the structure. The real crystal's pattern can be another.", "It isn't an altermagnet, since an inversion takes one spin's atoms to the other's, which makes the two spins' bands the same at every k-point. Of the orders that were searched, the best altermagnet lies 111 meV per magnetic atom higher. That compares the best order of each sort on the structure and k-points of the search's rougher runs, and so leaves out what each gains by relaxing.", "The remaining notes are on the crystal's structure and ground state.", "The crystal's relaxation began in space group P4_2/mnm with 6 atoms in the primitive cell, and didn't keep that symmetry.", "Another structure of this formula, a measured one (COD 1528414) in space group Pnnm, lies 7 meV per atom below the crystal."]}}